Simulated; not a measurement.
{"formula": "BaCaZnBi2", "space_group": "Cmc2_1", "property": "quasiparticle band gap", "method": {"name": "G₀W₀ from HSE06, without phonons or spin–orbit coupling", "program": "dft", "known_error": "In our tests on nine simple compounds of Tl, Pb or Bi, G₀W₀ from r²SCAN was 0.7 eV too wide on average without spin–orbit coupling, and a start from HSE06 adds about 0.25 eV."}, "notes": ["Spin–orbit coupling on Bi can narrow the gap by tenths of an eV or more where its p or d states form a band edge, above all a degenerate one.", "The DFT code gives the quasiparticle levels, and our own scripts extrapolate them in plane waves and k-points and interpolate them onto a denser mesh of k-points.", "Coordinates of k are in the reciprocal axes of the conventional cell."], "caution": "Some of these results are doubtful; see the notes after them.", "values": {"band_gap_eV": 0.57, "gap_type": "indirect, but nearly direct", "valence_top_at": "near k = (0, 0.17, 0)", "conduction_bottom_at": "zone-boundary point k = (0, 1, 0)", "least_direct_gap_eV": 0.61, "least_direct_gap_at": "Γ", "numerical_error_eV": 0.07, "quasiparticle_weight_at_valence_top": 0.76, "quasiparticle_weight_at_conduction_bottom": 0.76, "gap_between_the_same_states_in_HSE06_eV": 0.34, "gap_between_the_same_states_with_bare_exchange_eV": 3.9, "band_gap_with_spin_orbit_eV": null}, "structure": {"cell": {"a": 4.746, "b": 18.498, "c": 7.447}, "sites": [["Ba", "4a", 0, 0.2022, 0], ["Ca", "4a", 0, 0.014, 0.284], ["Zn", "4a", 0, 0.4122, 0.1273], ["Bi", "4a", 0, 0.1582, 0.5231], ["Bi", "4a", 0, 0.4384, 0.5095]], "relaxed_in": "r²SCAN+rVV10", "starting_structure": "a calculated one from the Open Quantum Materials Database"}, "ground_state": {"method": "r²SCAN+rVV10", "program": "dft", "energy_above_hull_meV_per_atom": 0, "band_gap_eV": 0.24, "band_gap_with_spin_orbit_eV": 0.0, "magnetic_order": "none"}, "notes_on_the_results": {"notes": ["At their nearest, the two edges' k-points lie 0.28 Å⁻¹ apart.", "Other k-points, in another valley or along a flat band, lie so near an edge in energy that whether the gap is direct is too close to tell. Taken at face value, the conduction band is 0.01 eV higher at Γ than at the zone-boundary point k = (0, 1, 0).", "On 40 k-points, with the screening and the empty bands cut off at 100 eV, G₀W₀'s gap is an unconverged 0.45 eV. Extrapolating the mesh, from 10 and 40 points, changes that by +0.05 eV. Extrapolating the basis, by runs with harder PAW files and cutoffs of up to 260 eV on a coarser mesh, and by a remainder that is fitted to higher cutoffs in small cells, changes it by +0.07 eV. An edge lies between the mesh's points, where the correction is interpolated. The numerical error is about ±0.07 eV, mostly from the basis.", "The gap with spin–orbit coupling isn't given as a value. The coupling leaves r²SCAN with little or no gap. Adding its shifts all the same would leave 0.12 eV, which may be far out.", "The remaining notes are on the crystal's structure and ground state.", "Spin–orbit coupling takes the ground state's density of states at the Fermi level from 0.00 to 0.03 per eV per atom."]}, "run_times": {"this_property": ["G₀W₀@HSE06 quasiparticle energies with their ground state, 2 runs (10 atoms, 804 bands, 100 eV screening cutoff): 53 s (4 k-points) and 3.0 min (10 k-points) on 4 vCPUs (Intel Xeon).", "G₀W₀@HSE06 quasiparticle energies with their ground state, 2 runs (10 atoms): 86 s (40 k-points, 804 bands, 100 eV screening cutoff) and 86 s (4 k-points, 3,198 bands, 260 eV screening cutoff) on 60 vCPUs (AMD EPYC).", "G₀W₀@HSE06 quasiparticle energies with their ground state, 2 runs (10 atoms, 4 k-points): 38 s (885 bands, 105 eV screening cutoff) and 53 s (1,659 bands, 165 eV screening cutoff) on 16 vCPUs (AMD EPYC).", "r²SCAN+rVV10 single point with band energies, 2 runs (10 atoms, 80 k-points): 20 s (bands at 7 k-points) and 22 s (bands at 3 k-points) on 4 vCPUs (Intel Xeon).", "r²SCAN single point, 2 runs (10 atoms): 11 s (36 k-points) and 22 s (144 k-points) on 4 vCPUs (AMD EPYC).", "r²SCAN single point with band energies (10 atoms, 80 k-points, bands at 102 k-points): 30 s on 16 vCPUs (AMD EPYC).", "r²SCAN single point with band energies, 2 runs (10 atoms, 80 k-points): 25 s (bands at 18 k-points) and 32 s (bands at 14 k-points) on 4 vCPUs (AMD EPYC).", "r²SCAN+SOC single point with band energies (10 atoms, 48 k-points, with a search for the band edges over many further k-points): 25 s on 16 vCPUs (AMD EPYC).", "r²SCAN single point with band energies (10 atoms, 80 k-points, bands at 3 k-points): 10 s on 4 vCPUs (AMD EPYC).", "Together these used 3.9 vCPU-hours."]}}